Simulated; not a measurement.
{"formula": "Cu3Ni3S8", "space_group": "R-3m", "property": "Bader charges", "method": {"name": "r²SCAN, with Bader's analysis of the density", "program": "our DFT code", "known_error": "In our tests on over 100 crystals, our DFT code's and VASP's mean charges of an element differed by 0.01 e in the median, and by about 0.3 e at most, in perchlorates, where our DFT code's match a calculation with all the electrons."}, "notes": ["Sites are numbered by element in the order of the structure's list, and are given only where an element's atoms differ by 0.05 e or more.", "A Bader charge is not an oxidation state: in a salt it's usually smaller, and in an alloy it also counts how the atoms share the space.", "Our own script averages the atoms' charges, and gives any maximum of the density on a bond between two like atoms of a non-metal or metalloid to those atoms.", "Electrons between the atoms, as in an electride, count as an atom's unless the density has a maximum there.", "The remaining notes are on the crystal's structure and ground state.", "Without a U, r²SCAN can turn an insulating sulfide or selenide with moments into a metal, as r²SCAN did GaV₄S₈ in our tests, though most such metals had no gap in HSE06 either."], "caution": "The crystal's structure or ground state is in some doubt; see the notes after the results.", "values": {"mean_charges_e": {"Cu": 0.66, "Ni": 0.77, "S": -0.54}, "charges_of_unlike_sites_e": {"Cu1": 0.75, "Cu2": 0.61}, "mean_basin_volumes_Å3": {"Cu": 12.1, "Ni": 9.3, "S": 19.5}}, "structure": {"cell": {"a": 6.779, "c": 16.611}, "sites": [["Cu", "3a", 0, 0, 0], ["Cu", "6c", 0, 0, 0.3767], ["Ni", "9d", 0.5, 0, 0.5], ["S", "6c", 0, 0, 0.2398], ["S", "18h", 0.1544, 0.8456, 0.0898]], "relaxed_in": "r²SCAN", "starting_structure": "a calculated one from the Alexandria database"}, "ground_state": {"method": "r²SCAN", "program": "our DFT code", "energy_above_hull_meV_per_atom": 47, "magnetic_order": "ferromagnetic"}, "notes_on_the_results": {"notes": ["The remaining notes are on the crystal's structure and ground state.", "DFT often gives a metal weak moments that the real one lacks, so this one's may not be real."]}, "run_times": {"this_property": ["Our DFT code, r²SCAN single point with Bader charges (14 atoms, 8×8×8 k-mesh, spin-polarised): 48 s on 16 vCPUs (AMD EPYC)."]}}